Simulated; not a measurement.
{"material": "amorphous Al₆₁B₃₃Si₆ oxynitride with 39% N", "family": "silicate glasses and oxynitrides", "design": {"base": "Al", "second": "Si", "second_percent": 6, "third": "B", "third_percent": 33, "fourth": null, "fourth_percent": 0, "nitrogen": 39}, "nominal_atomic_percent": {"Al": 26.75, "B": 14.47, "N": 21.9, "O": 34.25, "Si": 2.63}, "method": "One cell of this glass, which learned potentials quenched from the melt and DFT then relaxed. One cell's values scatter about the glass's. Springs kept the hot anions from pairing. So fast a quench leaves more disorder than a real glass has, and the composition may really crystallise or unmix. VASP then calculated the cells in r²SCAN+rVV10 at one k-point, without spin. A cell counts as relaxed if no force is over 0.15 eV/Å. A learned potential proposes how the ions follow a strain or a field, and directions in which it slides are pinned. That can leave one cell's modulus a fifth too high. The moduli are Voigt's averages, an upper bound. Neighbours are counted within 1.32 times the cation's usual distance to its three nearest anions, and their means are over the cations. The mean bond length averages each kind of bond's median. The formation energy is from the elements' crystals and molecules, whose runs had their own cutoff and k-meshes, with no correction. The electrons' responses are plain r²SCAN's. The spectrum is of independent electrons on a finer mesh, with the empty bands raised by HSE06's shift. Tauc's line is fitted where α is 30,000 to 200,000 per cm, and no gap is given where it ends well below the cells' lowest transitions. The index is at 633 nm, from ε∞ in a finite field, with that spectrum's dispersion.", "check_against_measurements": {"summary": "Against measurements on dense films and bulk glasses of oxides and oxynitrides, this method's mean error, and its root-mean-square error in a change, were: density 1% low and 5% (45 cases); Young's modulus 18% low and 21% (29 cases); index 1% high and 3% (34 cases); dielectric constant κ 3% low and 37% (76 cases); Tauc gap 13% low and 23% (31 cases, and 1 with no value). Over amorphous materials of all sorts, they were 1% high and 2% for 50 bond lengths, and 1% high and 13% for 53 coordination numbers. No formation energy or thermal conductivity was compared.", "properties": {"density": {"bar": "met", "least_change_taken_as_resolved": "12%"}, "Young's modulus": {"bar": "missed, with an error in a change of 21% (23% among films), against a bar of 11% and 64% for predicting no change", "least_change_taken_as_resolved": "26%"}, "refractive index": {"bar": "missed, with an error in a change of 4.1% among films, against a bar of 3.5% and 19% for predicting no change", "least_change_taken_as_resolved": "7%"}, "dielectric constant κ": {"bar": "missed, with an error in a change of 37% (45% among films), against a bar of 15% and 90% for predicting no change", "least_change_taken_as_resolved": "57%"}, "Tauc gap": {"bar": "missed, with an error in a change of 23%, against a bar of 9% and 39% for predicting no change", "least_change_taken_as_resolved": "26%"}, "mean bond length": {"bar": "missed, with an error in a change of 2.7% among films, against a bar of 2% and 22% for predicting no change", "least_change_taken_as_resolved": "4%"}, "mean coordination number": {"bar": "missed, with an error in a change of 13% (15% among films), against a bar of 10% and 69% for predicting no change", "least_change_taken_as_resolved": "17%"}}}, "atoms_in_the_cell": {"Al": 28, "B": 15, "N": 23, "O": 36, "Si": 3}, "density_g_per_cm3": 2.79, "youngs_modulus_gpa": 160.603, "mean_coordination": 3.891, "mean_bond_length_angstrom": 1.733, "formation_energy_ev_per_atom": -2.223, "static_dielectric_constant": 7.326, "refractive_index": 1.781, "tauc_gap_ev": 5.019, "bulk_modulus_gpa": 122.682, "shear_modulus_gpa": 62.647, "electronic_dielectric_constant": 3.102, "hse06_gap_between_levels_at_gamma_ev": 4.405, "failures": [], "structure_from_the_learned_potential": {"cubic_cell_side_angstrom": 10.423, "positions_angstrom": {"Al": [[7.539, 8.719, 9.297], [10.194, 2.263, 0.617], [0.238, 4.011, 6.593], [6.549, 3.27, 3.682], [6.497, 0.712, 4.666], [4.437, 2.269, 1.295], [7.095, 1.751, 1.242], [5.185, 6.789, 9.275], [1.553, 8.505, 2.803], [7.452, 4.862, 6.968], [0.65, 1.674, 8.013], [2.65, 3.006, 4.164], [3.901, 1.274, 6.325], [4.578, 4.469, 5.553], [2.035, 5.426, 2.044], [4.483, 9.21, 4.086], [5.957, 1.263, 9.168], [5.223, 5.143, 2.264], [6.826, 6.018, 4.174], [2.178, 0.676, 2.934], [5.306, 9.42, 0.917], [9.059, 8.904, 4.492], [6.763, 8.135, 5.757], [3.074, 8.272, 9.17], [7.148, 8.148, 2.353], [0.023, 1.754, 4.763], [1.22, 10.285, 0.091], [0.808, 7.748, 5.851]], "B": [[2.684, 0.274, 8.479], [0.196, 3.607, 2.68], [3.511, 7.006, 1.083], [2.117, 5.322, 6.039], [9.009, 4.135, 4.564], [9.714, 4.941, 0.895], [1.446, 6.312, 8.156], [4.76, 4.185, 8.16], [8.25, 3.635, 9.627], [4.108, 4.592, 0.001], [8.233, 1.191, 9.006], [8.808, 8.228, 7.334], [2.301, 4.08, 8.37], [5.953, 2.541, 6.716], [0.108, 8.165, 9.166]], "N": [[0.974, 5.972, 6.788], [4.306, 7.887, 0.229], [2.814, 10.04, 9.628], [5.763, 3.971, 7.051], [0.879, 10.139, 1.923], [5.373, 1.482, 7.466], [2.33, 7.227, 1.842], [1.345, 7.577, 8.817], [5.043, 7.922, 5.208], [7.493, 2.342, 9.629], [3.828, 5.527, 1.094], [9.613, 8.479, 6.253], [0.264, 4.867, 1.936], [9.185, 7.679, 8.693], [5.467, 0.885, 0.537], [10.015, 3.364, 3.963], [4.299, 7.671, 7.96], [2.36, 0.916, 7.372], [4.941, 4.962, 9.318], [9.151, 3.722, 0.33], [8.22, 4.728, 8.649], [5.465, 4.713, 4.028], [3.428, 5.778, 6.007]], "O": [[0.72, 2.459, 2.08], [6.645, 2.348, 5.475], [8.738, 9.091, 2.543], [1.093, 3.451, 8.153], [7.431, 9.759, 5.07], [7.426, 8.515, 7.407], [7.377, 0.075, 9.045], [0.887, 1.495, 9.934], [3.449, 1.828, 2.638], [10.366, 2.202, 6.419], [10.385, 9.275, 9.91], [7.726, 7.578, 4.106], [1.715, 1.495, 4.418], [2.464, 8.276, 6.004], [5.909, 3.377, 1.795], [7.921, 4.524, 3.833], [1.687, 4.095, 5.544], [2.695, 4.397, 3.222], [6.94, 6.947, 9.418], [3.501, 3.576, 7.957], [8.963, 4.383, 5.952], [9.406, 1.196, 8.449], [4.766, 0.332, 4.974], [5.617, 9.179, 2.678], [2.179, 5.358, 8.859], [2.916, 9.533, 3.356], [0.405, 8.113, 4.085], [9.23, 6.146, 0.382], [8.907, 1.081, 1.33], [6.452, 6.443, 2.331], [9.67, 0.374, 3.979], [3.655, 3.309, 0.161], [7.001, 6.247, 6.031], [6.926, 1.591, 3.125], [6.987, 8.843, 0.599], [3.912, 2.803, 5.373]], "Si": [[9.64, 10.416, 2.357], [8.438, 6.249, 9.388], [3.848, 7.445, 6.33]]}}, "structure_relaxed_by_dft": {"cubic_cell_side_angstrom": 10.418, "positions_angstrom": {"Al": [[7.552, 8.712, 9.288], [10.178, 2.264, 0.624], [0.23, 4.02, 6.604], [6.558, 3.267, 3.673], [6.512, 0.724, 4.665], [4.427, 2.254, 1.284], [7.091, 1.752, 1.237], [5.189, 6.795, 9.27], [1.549, 8.503, 2.803], [7.455, 4.868, 6.96], [0.635, 1.672, 8.012], [2.618, 3.021, 4.213], [3.9, 1.273, 6.315], [4.587, 4.477, 5.544], [2.042, 5.435, 2.052], [4.483, 9.226, 4.078], [5.948, 1.257, 9.158], [5.244, 5.131, 2.247], [6.848, 6.008, 4.151], [2.175, 0.687, 2.934], [5.316, 9.417, 0.917], [9.049, 8.897, 4.484], [6.757, 8.13, 5.747], [3.078, 8.273, 9.181], [7.154, 8.136, 2.34], [0.014, 1.746, 4.772], [1.204, 10.282, 0.093], [0.8, 7.732, 5.836]], "B": [[2.682, 0.281, 8.487], [0.214, 3.608, 2.685], [3.515, 7.006, 1.08], [2.12, 5.321, 6.054], [9.017, 4.132, 4.558], [9.708, 4.942, 0.907], [1.446, 6.316, 8.162], [4.747, 4.185, 8.158], [8.246, 3.634, 9.628], [4.098, 4.592, 0.0], [8.221, 1.181, 8.992], [8.802, 8.214, 7.318], [2.29, 4.07, 8.391], [5.958, 2.555, 6.709], [0.111, 8.162, 9.157]], "N": [[0.969, 5.97, 6.792], [4.318, 7.882, 0.225], [2.808, 10.037, 9.64], [5.758, 3.983, 7.053], [0.876, 10.134, 1.928], [5.379, 1.496, 7.456], [2.331, 7.237, 1.829], [1.355, 7.579, 8.825], [5.028, 7.933, 5.202], [7.494, 2.332, 9.622], [3.822, 5.514, 1.108], [9.608, 8.469, 6.241], [0.272, 4.87, 1.938], [9.194, 7.664, 8.676], [5.467, 0.877, 0.532], [10.03, 3.367, 3.969], [4.306, 7.698, 7.96], [2.361, 0.918, 7.373], [4.926, 4.975, 9.311], [9.133, 3.724, 0.349], [8.233, 4.721, 8.638], [5.472, 4.716, 4.017], [3.433, 5.781, 6.023]], "O": [[0.713, 2.445, 2.081], [6.657, 2.363, 5.461], [8.736, 9.082, 2.533], [1.075, 3.447, 8.167], [7.428, 9.752, 5.066], [7.415, 8.492, 7.4], [7.357, 0.06, 9.03], [0.866, 1.495, 9.928], [3.448, 1.824, 2.631], [10.355, 2.21, 6.422], [10.369, 9.268, 9.911], [7.724, 7.575, 4.09], [1.71, 1.491, 4.43], [2.445, 8.273, 6.016], [5.91, 3.366, 1.779], [7.934, 4.521, 3.816], [1.691, 4.085, 5.568], [2.645, 4.388, 3.24], [6.945, 6.932, 9.413], [3.488, 3.573, 7.958], [8.962, 4.383, 5.951], [9.393, 1.174, 8.429], [4.777, 0.35, 4.959], [5.62, 9.166, 2.672], [2.161, 5.353, 8.876], [2.909, 9.534, 3.358], [0.398, 8.093, 4.075], [9.226, 6.152, 0.387], [8.899, 1.077, 1.326], [6.463, 6.435, 2.312], [9.661, 0.368, 3.98], [3.657, 3.3, 0.152], [7.009, 6.244, 6.005], [6.941, 1.587, 3.117], [6.992, 8.829, 0.591], [3.915, 2.813, 5.375]], "Si": [[9.637, 10.41, 2.353], [8.445, 6.242, 9.381], [3.845, 7.457, 6.328]]}}, "run_times": ["melt and quench on the learned potential PET-MAD-S 1.6 (with VASP's single points, to correct its pressure), 6 runs (100 to 105 atoms): 6,500 to 7,414 s each on 4 vCPUs (AMD EPYC).", "r²SCAN+rVV10 relaxation in VASP, 6 runs (100 to 105 atoms): 225 to 453 s each on 16 vCPUs (AMD EPYC, Intel Xeon).", "r²SCAN response to a field in VASP, 4 runs (100 to 105 atoms): 790 to 2,144 s each on 16 vCPUs (AMD EPYC).", "r²SCAN+rVV10 force constants in VASP, 4 runs (100 to 105 atoms): 461 to 1,754 s each on 16 vCPUs (AMD EPYC, Intel Xeon).", "r²SCAN+rVV10 elastic constants in VASP, 6 runs (100 to 105 atoms): 725 to 873 s each on 16 vCPUs (AMD EPYC).", "HSE06 levels in VASP, 4 runs (100 to 105 atoms): 106 to 111 s each on 16 vCPUs (AMD EPYC).", "r²SCAN optical spectrum in VASP, 4 runs (100 to 105 atoms): 376 to 596 s each on 16 vCPUs (AMD EPYC, Intel Xeon)."]}